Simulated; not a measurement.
{"formula": "MoFeRuZn", "space_group": "F-43m", "property": "Bader charges", "method": {"name": "r²SCAN, with Bader's analysis of the density", "program": "our DFT code", "known_error": "In our tests on over 100 crystals, our DFT code's and VASP's mean charges of an element differed by 0.01 e in the median, and by about 0.3 e at most, in perchlorates, where our DFT code's match a calculation with all the electrons."}, "notes": ["A Bader charge is not an oxidation state: in a salt it's usually smaller, and in an alloy it also counts how the atoms share the space.", "Our own script averages the atoms' charges, and gives any maximum of the density on a bond between two like atoms of a non-metal or metalloid to those atoms.", "Electrons between the atoms, as in an electride, count as an atom's unless the density has a maximum there.", "The remaining notes are on the crystal's structure and ground state.", "r²SCAN puts the magnetic metals Cr, Fe and Co too low in energy beside many of their compounds, so one that has been made can seem unstable, most of all where that element is among its competing phases.", "r²SCAN can give a metal moments that are too large, or that the real one lacks, and can choose the wrong order."], "caution": "The crystal's structure or ground state is in some doubt; see the notes after the results.", "structure": {"cell": {"a": 6.019}, "sites": [["Mo", "4a", 0, 0, 0], ["Fe", "4c", 0.25, 0.25, 0.25], ["Ru", "4d", 0.75, 0.75, 0.75], ["Zn", "4b", 0.5, 0.5, 0.5]], "relaxed_in": "r²SCAN", "starting_structure": "a calculated one from the Open Quantum Materials Database"}, "values": {"mean_charges_e": {"Mo": 0.49, "Fe": 0.13, "Ru": -0.74, "Zn": 0.12}, "mean_basin_volumes_Å3": {"Mo": 14.5, "Fe": 11.8, "Ru": 16.8, "Zn": 11.5}}, "ground_state": {"method": "r²SCAN", "program": "our DFT code", "energy_above_hull_meV_per_atom": 127, "magnetic_order": "antiferromagnetic"}, "notes_on_the_results": {"notes": ["The remaining notes are on the crystal's structure and ground state.", "In its magnetic order, a distortion strains the crystal by up to 0.4%, which is averaged out in the structure that is given."]}, "run_times": {"this_property": ["Our DFT code, r²SCAN single point with Bader charges (8 atoms, 768 k-points, spin-polarised): 2.4 min on 4 vCPUs (Intel Xeon)."]}}